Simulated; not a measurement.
{"formula": "NiTi4S8", "space_group": "C2/m", "property": "magnetic moments under pressure", "method": {"name": "r²SCAN, from cells of slightly less and more volume with the shape and atoms relaxed, at 0 K", "program": "dft", "known_error": "In our tests of r²SCAN on three strongly magnetic metals, the net moment's fall with pressure was within 12% of the measured one in two of them, but three times too small in YFe₂, and in 29 crystals whose d ln m/d ln V was 1 or more, another meta-GGA found no magnetic order in half, and typically differed by a factor of two in the rest."}, "notes": ["The remaining notes are on the crystal's structure and ground state.", "Without a U, r²SCAN can turn an insulating sulfide or selenide with moments into a metal, as r²SCAN did GaV₄S₈ in our tests, though most such metals had no gap in HSE06 either.", "r²SCAN can give a metal moments that are too large, or that the real one lacks, and can choose the wrong order."], "caution": "Some of these results are doubtful; see the notes after them.", "values": {"log_moment_slope_with_log_volume": 2.57, "hydrostatic_bulk_modulus_GPa": 62.7}, "structure": {"cell": {"a": 11.407, "b": 6.83, "c": 8.161, "beta": 133.81}, "sites": [["Ni", "2a", 0, 0, 0], ["Ti", "4h", 0, 0.2586, 0.5], ["Ti", "4i", 0.2599, 0, 0.0029], ["S", "4i", 0.0334, 0, 0.3257], ["S", "4i", 0.4551, 0, 0.6643], ["S", "8j", 0.2067, 0.2446, 0.1669]], "relaxed_in": "r²SCAN", "starting_structure": "a calculated one from the Materials Project"}, "ground_state": {"method": "r²SCAN", "program": "dft", "energy_above_hull_meV_per_atom": 0, "magnetic_order": "antiferromagnetic"}, "notes_on_the_results": {"notes": ["With 2% less and more volume (steps of 0.02 in ln V), and the shape and atoms relaxed, in the same magnetic order, the pressure changes by +1.32 and −1.19 GPa, which is a bulk modulus of 62.7 GPa. Each 1% of volume changes a by 0.52%, b by 0.24% and c by 0.37%, and the angles too.", "The integral of the spin density's size, which is 0.14 μB per atom, changes by −5.50% when squeezed and by +4.78% when stretched, so d ln m/d ln V is 2.57.", "Its elastic constants didn't settle whether the structure is mechanically stable, and these results are for it with its symmetry kept."]}, "run_times": {"this_property": ["r²SCAN relaxation in a fixed cell, 7 runs (26 atoms, 180 k-points, spin-polarised): from 61 s (2 steps) to 2.6 min (5 steps) on 16 vCPUs (AMD EPYC), summing to 13 min."]}}